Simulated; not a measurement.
{"formula": "Hf4Ru5Ga", "space_group": "P4/mmm", "property": "Mössbauer parameters", "of": {"nucleus": "99Ru"}, "method": {"name": "r²SCAN", "program": "dft", "known_error": "In our tests its isomer shifts missed 11 measured ones by 0.06 mm/s on average, of a range of 1.9."}, "notes": ["The parameters are for atoms at rest. Velocities are for the γ ray of 89.4 keV. The coupling is eQVzz, for the excited level's tabulated quadrupole moment Q of +231 mb (Stone, IAEA, INDC(NDS)-0833, 2021). A site's number counts its element's sites in the structure's order.", "The isomer shift is against Ru metal, from the density at the nucleus by a straight line that is fitted to the measured shifts of 11 sites. Four of those are complex ions, which we calculated in salts of our own choice. We haven't compared this nucleus's calculated couplings with measured ones.", "Spin–orbit coupling is left out, which can move the gradients at and beside Hf. In our tests it moved some heavy elements' by next to nothing, and Bi's in Bi₂Se₃ by over half."], "caution": "Some of these results are doubtful; see the notes after them.", "structure": {"cell": {"a": 3.209, "c": 15.734}, "sites": [["Hf", "2g", 0, 0, 0.1038], ["Hf", "2g", 0, 0, 0.3113], ["Ru", "1c", 0.5, 0.5, 0], ["Ru", "2h", 0.5, 0.5, 0.2045], ["Ru", "2h", 0.5, 0.5, 0.409], ["Ga", "1b", 0, 0, 0.5]], "relaxed_in": "r²SCAN", "starting_structure": "a calculated one from the Open Quantum Materials Database"}, "values": {"sites": {"Ru1": {"isomer_shift_mm_per_s": -0.09, "quadrupole_coupling_mm_per_s": -0.03}, "Ru2": {"isomer_shift_mm_per_s": -0.09, "quadrupole_coupling_mm_per_s": 0.02}, "Ru3": {"isomer_shift_mm_per_s": -0.39, "quadrupole_coupling_mm_per_s": -0.61, "Vzz_1e21_V_per_m2": -7.89, "asymmetry": 0, "Vzz_axis": "along c (towards a neighbouring Ru)"}}, "mean_isomer_shift_mm_per_s": -0.21}, "ground_state": {"method": "r²SCAN", "program": "dft", "energy_above_hull_meV_per_atom": 7, "magnetic_order": "none"}, "notes_on_the_results": {"notes": ["At Ru1, a coarser mesh of k-points changes the quadrupole coupling by 0.01 mm/s.", "So its gradient, in 10²¹ V/m², isn't given as a value: Vzz = −0.43 along c and η = 0.", "At Ru2, a coarser mesh of k-points changes the quadrupole coupling by 0.01 mm/s.", "So its gradient, in 10²¹ V/m², isn't given as a value: Vzz = +0.31 along c and η = 0.", "By Löwdin's projections, Ru1's d orbitals hold 7.43 electrons, and dxy + dx²−y² − (dxz + dyz)/2 − dz² is +0.01, with z along the axis of Vzz; Ru2's d orbitals hold 7.41 electrons, and dxy + dx²−y² − (dxz + dyz)/2 − dz² is +0.01, with z along the axis of Vzz; Ru3's d orbitals hold 7.47 electrons, and dxy + dx²−y² − (dxz + dyz)/2 − dz² is −0.11, with z along the axis of Vzz. These counts move charge from anions to cations, so they compare only between sites with like neighbours, and to about 0.03 electron. A positive imbalance makes Vzz more positive, but uneven p orbitals, which aren't counted, often outweigh it."]}, "run_times": {"this_property": ["r²SCAN single point with electric field gradients (10 atoms, 2,592 k-points): 22 s on 16 vCPUs (AMD EPYC).", "r²SCAN single point with electric field gradients (10 atoms, 1,176 k-points): 43 s on 4 vCPUs (AMD EPYC).", "r²SCAN single point (10 atoms, 512 k-points): 33 s on 4 vCPUs (AMD EPYC).", "Together these used 11 vCPU-minutes."]}}